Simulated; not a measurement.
{"formula": "CuGaSe2", "space_group": "I-42d", "property": "Seebeck coefficient against doping and temperature", "of": {"carriers": "holes"}, "method": {"name": "Boltzmann equation at a constant relaxation time, on HSE06's bands with spin–orbit coupling, as our own script fitted them to its levels and r²SCAN's", "program": "The DFT code and BoltzTraP2 26.3.1", "known_error": "In our tests on 16 doped crystals with gaps under 1 eV in r²SCAN, it missed 66 measured coefficients by 20 μV/K in the median, and nine in ten by under 70."}, "notes": ["BoltzTraP2 interpolated the bands from 167 k-points that symmetry leaves distinct, and misses further points near the edges by about 1 meV.", "Each mass is that of one parabolic band with as many holes and the same conductivity or Seebeck coefficient.", "The values without an axis are for grains of all orientations side by side.", "While one sign of carrier conducts, the coefficient depends on how the relaxation time changes with energy, and not on its length. The second set of values has scattering in proportion to the density of states, which in doped crystals missed measurements by more, nearly always falling short, and sometimes had the wrong sign.", "Doping only moves the Fermi level in the static crystal's bands, which is crude at 10²¹ per cm³. Phonon drag and polarons are left out, and whether the crystal can be so doped or so heated isn't calculated.", "The remaining notes are on the crystal's structure and ground state.", "r²SCAN puts Cu's and Ag's filled d levels too high, so such a compound's gap is typically 0.6 to 1.1 eV too narrow, and can close."], "structure": {"cell": {"a": 5.608, "c": 11.097}, "sites": [["Cu", "4a", 0, 0, 0], ["Ga", "4b", 0, 0, 0.5], ["Se", "8d", 0.2464, 0.25, 0.125]], "relaxed_in": "r²SCAN", "starting_structure": "a measured one from the Crystallography Open Database"}, "values": {"net_doping_per_cm3": [1e+18, 1e+19, 1e+20, 1e+21], "seebeck_coefficient_microvolt_per_K": {"300 K": [453, 270, 133, 54], "600 K": [601, 406, 228, 102], "900 K": [682, 485, 296, 140]}, "seebeck_coefficient_with_scattering_by_density_of_states_microvolt_per_K": {"300 K": [334, 156, 61, 19], "600 K": [477, 285, 127, 40], "900 K": [552, 366, 186, 63]}, "seebeck_coefficient_by_axis_microvolt_per_K": {"a": {"300 K": [472, 284, 133, 55], "600 K": [606, 410, 228, 102], "900 K": [684, 486, 296, 140]}, "c": {"300 K": [427, 248, 133, 53], "600 K": [593, 399, 226, 101], "900 K": [680, 483, 295, 141]}}, "conductivity_over_relaxation_time_1e18_per_ohm_m_s": {"300 K": [0.048, 0.45, 4.0, 35], "600 K": [0.04, 0.4, 3.8, 34], "900 K": [0.037, 0.36, 3.6, 33]}, "conductivity_over_relaxation_time_by_axis_1e18_per_ohm_m_s": {"a": {"300 K": [0.042, 0.42, 3.9, 34], "600 K": [0.038, 0.38, 3.7, 33], "900 K": [0.036, 0.36, 3.5, 32]}, "c": {"300 K": [0.058, 0.53, 4.1, 36], "600 K": [0.043, 0.42, 4.0, 35], "900 K": [0.038, 0.38, 3.7, 34]}}, "undoped_seebeck_coefficient_microvolt_per_K": {"900 K": -490}, "undoped_seebeck_coefficient_with_scattering_by_density_of_states_microvolt_per_K": {"900 K": -723}, "undoped_seebeck_coefficient_by_axis_microvolt_per_K": {"a": {"900 K": -495}, "c": {"900 K": -480}}, "undoped_conductivity_over_relaxation_time_1e18_per_ohm_m_s": {"900 K": 0.0015}, "undoped_conductivity_over_relaxation_time_by_axis_1e18_per_ohm_m_s": {"a": {"900 K": 0.0015}, "c": {"900 K": 0.0015}}, "undoped_carriers_of_each_sign_per_cm3": {"900 K": 6600000000000000.0}, "fermi_level_below_the_valence_band_top_eV": {"300 K": [-0.06, 0.0, 0.09, 0.29], "600 K": [-0.2, -0.08, 0.05, 0.27], "900 K": [-0.38, -0.2, -0.01, 0.25]}, "conductivity_mass_in_electron_masses": {"300 K": [0.59, 0.62, 0.71, 0.81], "600 K": [0.71, 0.71, 0.74, 0.83], "900 K": [0.77, 0.77, 0.79, 0.87]}, "seebeck_mass_in_electron_masses": {"300 K": [0.73, 0.8, 1.1, 1.8], "600 K": [1.2, 1.2, 1.3, 1.8], "900 K": [1.4, 1.5, 1.5, 1.9]}, "highest_power_factor_over_relaxation_time_1e10_W_per_m_K2_s": {"300 K": 10, "600 K": 35, "900 K": 64}, "doping_at_that_power_factor_per_cm3": {"300 K": 1e+21, "600 K": 1e+21, "900 K": 1e+21}, "seebeck_coefficient_at_that_power_factor_microvolt_per_K": {"300 K": 54, "600 K": 102, "900 K": 140}, "with_a_coefficient_of_at_least_100_microvolt_per_K": {"highest_power_factor_over_relaxation_time_1e10_W_per_m_K2_s": {"300 K": 7.8}, "doping_at_that_power_factor_per_cm3": {"300 K": 2e+20}, "seebeck_coefficient_at_that_power_factor_microvolt_per_K": {"300 K": 101}}, "gap_of_these_bands_eV": 1.3}, "ground_state": {"method": "r²SCAN", "program": "dft", "energy_above_hull_meV_per_atom": 0, "magnetic_order": "none"}, "notes_on_the_results": {"notes": ["The bands are r²SCAN's, corrected by a fit to HSE06's own levels at 36 k-points. Near the edges the fit misses a point that is left out of it by about 5 meV, on average.", "The bands have a gap of 1.30 eV, against a gap of 0.54 eV in r²SCAN with spin–orbit coupling.", "Within 0.3 eV of their top, the valence bands have maxima at Γ (one valley), at Γ (one valley, 0.06 eV lower) and at Γ (one valley, 0.28 eV lower).", "The undoped values hang on the gap, and the coefficient above all on the assumption that electrons and holes have the same relaxation time. At 900 K they hold only for a perfect crystal, since a real one's defects can outnumber so few carriers. At 300 and 600 K the gap is too wide for the sums to give them.", "The highest power factor is sought among the dopings of 10¹⁷ to 10²¹ per cm³ that give the coefficient the carriers' own sign, and leave the Fermi level within 0.5 eV of the gap. At 300, 600 and 900 K it is still rising at one of those limits. At 300 K its coefficient is under 100 μV/K in size, so the carriers' own conduction of heat would leave a poor thermoelectric."]}, "run_times": {"this_property": ["r²SCAN+SOC single point with band energies, 4 runs (8 atoms, 5×5×5 k-mesh): from 18 s (bands at 16 k-points) to 90 s (bands at 30 k-points) on 16 vCPUs, summing to 3.5 min.", "r²SCAN+SOC single point with band energies, 4 runs (8 atoms, 5×5×5 k-mesh): from 39 s (bands at 3 k-points) to 64 s (bands at 6 k-points) on 4 vCPUs, summing to 3.7 min.", "Gaussian-process model of a hybrid's correction to the bands, 3 runs: 1 to 2 s each on 4 vCPUs, summing to 4 s.", "HSE06+SOC single point with band energies, 2 runs (8 atoms, 3×3×3 k-mesh, light settings): 6.8 min (bands at 18 k-points) and 11 min (bands at 12 k-points) on 16 vCPUs.", "BoltzTraP2, band interpolation and Boltzmann transport (8 atoms, 12 bands, 167 irreducible k-points): 12 s on 4 vCPUs (AMD EPYC).", "BoltzTraP2, band interpolation and search for valleys (8 atoms, 12 bands, 167 irreducible k-points): 11 s on 4 vCPUs (AMD EPYC).", "Together these used 5.9 vCPU-hours."]}}